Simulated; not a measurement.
{"formula": "KLa2AgS4", "space_group": "Cmcm", "property": "band gap", "method": {"name": "HSE06, without phonons or spin–orbit coupling, but for the values that name the coupling", "program": "dft", "known_error": "In our tests on 80 compounds of Cu or Ag, HSE06 missed the measured gap by 0.35 eV on average, and was usually too narrow."}, "notes": ["Coordinates of k are in the reciprocal axes of the conventional cell."], "structure": {"cell": {"a": 4.219, "b": 13.938, "c": 14.466}, "sites": [["K", "4c", 0, 0.1135, 0.25], ["Ag", "4c", 0, 0.8413, 0.25], ["La", "8f", 0, 0.3674, 0.0644], ["S", "4a", 0, 0, 0], ["S", "4c", 0, 0.4434, 0.25], ["S", "8f", 0, 0.2653, 0.6086]], "relaxed_in": "r²SCAN+rVV10", "starting_structure": "a calculated one from the Alexandria database"}, "values": {"band_gap_eV": 2.35, "gap_type": "indirect", "valence_top_at": "Γ", "conduction_bottom_at": "zone-boundary point k = (0, 1, 0)", "least_direct_gap_eV": 2.42, "least_direct_gap_at": "zone-boundary point k = (0, 1, 0)", "band_gap_with_spin_orbit_eV": 2.34}, "ground_state": {"method": "r²SCAN+rVV10", "program": "dft", "energy_above_hull_meV_per_atom": 19, "band_gap_eV": 1.8, "magnetic_order": "none"}, "notes_on_the_results": {"notes": ["The gap with spin–orbit coupling is HSE06's, less the 0.01 eV that the coupling takes from the gap in r²SCAN on this structure."]}, "run_times": {"this_property": ["HSE06 single point with band energies (16 atoms, 24 k-points, bands at 2 k-points): 25 s on 16 vCPUs (AMD EPYC).", "r²SCAN single point, 2 runs (16 atoms): 14 s (24 k-points) and 17 s (96 k-points) on 4 vCPUs.", "r²SCAN single point with band energies (16 atoms, 24 k-points, bands at 60 k-points): 11 s on 16 vCPUs (AMD EPYC).", "r²SCAN single point with band energies (16 atoms, 24 k-points, bands at 10 k-points): 12 s on 4 vCPUs (AMD EPYC).", "r²SCAN+SOC single point with band energies (16 atoms, 24 k-points, with a search for the band edges over many further k-points): 21 s on 16 vCPUs (AMD EPYC).", "Together these used 18 vCPU-minutes.", "Of these, the runs added for a study of the band edges with spin–orbit coupling (methods run: r²SCAN, r²SCAN+SOC) used 11 vCPU-minutes.", "A calculation may also rest on runs that weren't added for it."]}}